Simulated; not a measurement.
{"formula": "ThPtAs", "space_group": "P3m1", "property": "optical response and colour of a metal", "method": {"name": "r²SCAN", "program": "dft", "known_error": "In our tests on 21 metals, its reflectance near 633 nm missed the measured one by 4 percentage points in the median, but by 19 to 28 in copper, TiN and AuAl₂, and in an earlier test by 38 in VN."}, "notes": ["The spectrum is that of independent particles, without local fields or spin–orbit coupling. The free electrons' damping isn't calculated, but taken as 0.1 eV. The transitions between bands are smeared by 0.1 eV, and their lifetimes, which would smooth peaks and dips, are left out.", "A reflectance is a flat surface's at normal incidence, and the colour is that of its mirror reflection in daylight. They and ε are means over polarisations. The film is free-standing and has that mean ε, and the sunlight is AM1.5G. The sphere is far smaller than the wavelength, and a value for a range is a mean over photon energy. The dip is the lowest clear local minimum from 390 to 750 nm, and its place is only rough.", "The lowest plasmon is taken as the first energy at which ε₁ rises through zero with an ε₂ under 2, or under 5 if that zero is sharp. The strongest peak of energy loss can lie far higher."], "structure": {"cell": {"a": 4.312, "c": 4.055}, "sites": [["Th", "1a", 0, 0, 0], ["Pt", "1b", "1/3", "2/3", 0.443], ["As", "1c", "2/3", "1/3", 0.5311]], "relaxed_in": "r²SCAN", "starting_structure": "a calculated one from the Open Quantum Materials Database"}, "values": {"unscreened_plasma_energy_of_free_electrons_eV": 3.52, "least_unscreened_plasma_energy_over_polarisations_eV": 2.89, "polarisation_of_plasmon_and_onset": "along c", "lowest_plasmon_eV": 0.98, "interband_onset_eV": 0.97, "width_of_clear_window_above_plasmon_eV": 0.0, "reflectance_percent": {"450 nm": 42, "550 nm": 43, "633 nm": 49, "650 nm": 50}, "permittivity_at_633_nm": {"ε1": 8.1, "ε2": 20}, "dip_in_reflectance": {"wavelength_nm": 430, "reflectance_percent": 42}, "interband_ε2": {"0.5 eV": 0.29, "0.75 eV": 2.6, "1 eV": 4.5, "1.25 eV": 10, "1.5 eV": 15, "2 eV": 19, "3 eV": 15, "5 eV": 11}, "colour_CIELAB": {"L*": 72, "a*": 2, "b*": 2, "C*": 3}, "sunlight_absorbed_by_an_opaque_piece_percent": 54, "daylight_through_a_10_nm_film_percent": 27, "width_of_hyperbolic_range_eV": 0.31, "absorption_of_a_small_sphere_in_water_um2_per_um3": {"400 to 700 nm": 11, "700 to 1350 nm": 4.1}, "mean_interband_ε2_from_800_to_2500_nm": 6.6}, "ground_state": {"method": "r²SCAN", "program": "dft", "energy_above_hull_meV_per_atom": 0, "magnetic_order": "none"}, "notes_on_the_results": {"notes": ["The free electrons' plasma energy is 3.52 eV (2.9 across c and 4.5 along c). The plasmon is given for light polarised along c, where the crystal conducts best. With the transitions between bands, the lowest plasmon lies at 0.98 eV, where that polarisation's ε₁ rises through zero and ε₂, with the free electrons' part, is 3.3. With such a loss a zero counts only if its width is under a fifth of its energy, and this one's width is 0.10 eV, which depends on the assumed damping. By axis, the lowest plasmons are: none under 8 eV (a zero at 0.55 eV is too damped) across c and 0.98 eV along c.", "Up to 8 eV, the mean ε₂ of the transitions between bands has a local peak of 23 at 1.8 eV. For light polarised along c, the ε₂ of the transitions between bands first reaches 1 at 0.97 eV. It is over 1 at the plasmon, so no clear window, in which it would stay under 1, opens there.", "At 633 nm, depending on the polarisation, it reflects 52% across c and 42% along c, a contrast of 9 points by the unrounded values.", "Between 0.5 and 5 eV, a small sphere of it in water absorbs with its most prominent peak at 0.93 eV, where its cross-section for each volume is 11 μm² per μm³ and ε is −3.4 + 3.1i for the polarisation that absorbs most. By 5 eV that cross-section has risen further, to 39. The sphere's plasmon needs ε₁ near −3.5 and a small ε₂.", "From 0.62 eV to 0.93 eV the crystal is hyperbolic: ε₁ is negative for one polarisation and positive for another, and in both larger in size than ε₂. The loss matters least at 0.85 eV, where ε is 16 + 6.2i across c and −9.2 + 3.5i along c. Its lower end is set by the positive ε₁, and just beyond it ε is 5.1 + 5.4i across c. Its upper end is set by the negative ε₁, and just beyond it ε is −2.7 + 3.1i along c."]}, "run_times": {"this_property": ["r²SCAN single point with independent-particle optics (3 atoms, 1,125 k-points, 60 bands, k·p interpolation between the k-points): 59 s on 4 vCPUs (Intel Xeon)."]}}